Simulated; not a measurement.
{"formula": "Cs2TlTiCl6", "space_group": "P-1", "property": "magnetic ground state among collinear orders", "method": {"name": "r²SCAN+U+rVV10 (U = 1.4 eV on Ti)", "program": "dft", "known_error": "On oxides and halides with a U in our tests, it told rightly whether a magnet has a net moment or is an antiferromagnet in 158 of 184, missed measured ordered moments by 0.3 μB on average, and gave an order to 10 of 11 that really have none. Its competing phases and elements may have used any of our builds. Put on one zero, their energies agreed within 0.13 meV per atom in nine of ten, but about one magnetic run in fifty ended in another state."}, "notes": ["The moments are spins alone, and a site's is that within a sphere whose radius is about 0.4 of its atom's shortest bond.", "The values with spin–orbit coupling rest on a further run, with no atom moved and the spins started along c. All the others leave it out.", "In our tests on five chlorides and bromides, the gap in r²SCAN with a U was up to 1.5 eV too narrow.", "A U can give moments to a compound with one d electron that really has none, as it does the metal SrVO₃, and VO₂, whose ions really pair.", "With a U, an order of the d orbitals can distort a crystal far more than it really does."], "caution": "Some of these results are doubtful; see the notes after them.", "values": {"magnetic_order": "ferromagnetic", "kind_of_order_is_decided_in_this_method": false, "net_moment_μB_per_formula_unit": 1.0, "magnetisation_T": 0.037, "site_moments_μB": {"Ti": 0.83}, "with_spin_orbit": {"sizes_of_spin_moments_μB": {"Ti": 0.83}, "net_spin_moment_μB_per_formula_unit": 1.0}, "without_it_on_the_same_k_points": {"sizes_of_spin_moments_μB": {"Ti": 0.83}, "net_spin_moment_μB_per_formula_unit": 1.0}, "list_of_orders": [{"order": "spins opposed in none of the Ti–Ti pairs at 7.44 Å, none at 7.52 Å and all at 7.63 Å", "energy_meV_per_magnetic_atom": -0.2}, {"order": "spins opposed in all of the Ti–Ti pairs at 7.44 Å, none at 7.52 Å and none at 7.63 Å", "energy_meV_per_magnetic_atom": -0.1}, {"order": "spins opposed in all of the Ti–Ti pairs at 7.44 Å, all at 7.52 Å and all at 7.63 Å", "energy_meV_per_magnetic_atom": -0.1}, {"order": "spins opposed in none of the Ti–Ti pairs at 7.44 Å, all at 7.52 Å and none at 7.63 Å", "energy_meV_per_magnetic_atom": 0.0}, {"order": "parallel spins", "energy_meV_per_magnetic_atom": 0}]}, "structure": {"cell": {"a": 7.442, "b": 7.52, "c": 7.632, "alpha": 62.62, "beta": 62.09, "gamma": 61.87}, "sites": [["Cs", "2i", 0.2478, 0.2546, 0.2482], ["Tl", "1a", 0, 0, 0], ["Ti", "1h", 0.5, 0.5, 0.5], ["Cl", "2i", 0.2356, 0.7292, 0.3187], ["Cl", "2i", 0.2785, 0.6708, 0.7748], ["Cl", "2i", 0.3177, 0.2376, 0.6957]], "relaxed_in": "r²SCAN+U+rVV10 (U = 1.4 eV on Ti)", "starting_structure": "a calculated one from the Alexandria database"}, "ground_state": {"method": "r²SCAN+U+rVV10", "program": "dft", "energy_above_hull_meV_per_atom": 13}, "notes_on_the_results": {"notes": ["By their coarse meshes of k-points, the list's energies can be several meV off.", "The crystal's relaxation began in space group Fm-3m with 10 atoms in the primitive cell, and didn't keep that symmetry.", "The magnetic order is undecided, since the lowest states are too close to rank with confidence. One of them has opposed spins and no net moment, and the values are for another. The spins lie 7.4 Å or more apart and hardly couple, so they would be paramagnetic at all but the lowest temperatures.", "No state is clearly lower than this one, of those found from nine collinear starts. The list's distances and energies, per Ti, are from rougher runs with fewer k-points, on the structure relaxed from parallel spins. With the full k-points, and relaxed only where that promised a gain, the best other state lies 0.2 meV per Ti lower. That is so slight that parallel spins are shown by convention. The gap depends on the order: in r²SCAN+U+rVV10 and on the same k-points, another state, with opposed spins and no net moment, has a gap that is 0.09 eV wider. The list leaves out further states, from 0.0 up.", "The electrons with a U may settle in several states, and this is the lowest that a search found in this cell. The orbitals with a U have less symmetry than the starting structure, and the atoms were free to follow. A run that starts from free atoms' orbitals, with high parallel spins, ends instead in a metal. That lies 61 meV per atom above the lowest state that a search of the orbitals finds, with both on a starting guess that a learned potential had relaxed and DFT hadn't."]}}